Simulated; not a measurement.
{"formula": "Mn3TiO8", "space_group": "R-3m", "property": "one free layer's structure and bands, and the energy to peel it off the crystal", "method": {"name": "r²SCAN+U+rVV10 (U = 1.7 eV on Mn and 1.4 eV on Ti), with HSE06 for the gap that is marked so", "program": "dft", "known_error": "Layers with moments or a Hubbard U are all but untested against measurement, and in our tests of r²SCAN+rVV10 on others its exfoliation energies lay within the wide scatter of measurements for three crystals and 35% under the one measurement for a fourth, the gaps of 11 monolayers were on average a fifth narrower than tunnelling spectra give on a substrate (which itself narrows them), and the ionisation energies of three dichalcogenides were within 0.15 eV of the usual values on a substrate, so that with the narrow gaps their affinities came out 0.4 to 0.6 eV too large, while wide-gap BN's ionisation energy was 1.5 eV too small. Those tests were all without HSE06."}, "notes": ["The layer's gap and levels depend on the Hubbard U, and on the program: in our tests on three such layers, two programs' gaps differed by 0.03 to 0.5 eV.", "The layer's values leave out spin–orbit coupling.", "The free layer keeps the order of spins that it has within the crystal, though the crystal as a whole is antiferromagnetic, and no other was tried.", "The shortest contact between the crystal's layers is O–O.", "The layer was relaxed with about 14 Å of vacuum between its images, keeping its symmetry, and wasn't tested for distortions or unstable vibrations. Its cell is converged to about 0.3% by its stress, with any steps made between relaxations in fixed cells.", "The space group and the ground state are the bulk crystal's, as are the sizes of the errors in the later notes, though their warnings about the method hold for the layer too.", "The remaining notes are on the crystal's structure and ground state.", "In our tests on oxides, the gap in r²SCAN with a U missed measured ones by 0.5 eV on average, and was about as often too wide as too narrow.", "r²SCAN+U+rVV10 can choose the wrong magnetic order, or give one to a crystal that really has none."], "caution": "Some of these results are doubtful; see the notes after them.", "structure": {"free_layer": {"layer_group_in_its_standard_setting": "p-3m1", "cell": {"a": 5.779, "b": 5.779, "gamma": 120.0}, "columns": ["element", "x", "y", "height_Å", "moment_within_its_sphere_μB"], "atoms": [["Mn", 0.0, 0.5, 0.0, 2.68], ["Mn", 0.5, 0.0, 0.0, 2.68], ["Mn", 0.5, 0.5, 0.0, 2.68], ["Ti", 0.0, 0.0, 0.0, 0.03], ["O", 0.3413, 0.1706, -0.953, -0.02], ["O", 0.8294, 0.1706, -0.953, -0.02], ["O", 0.8294, 0.6587, -0.953, -0.02], ["O", 0.3333, 0.6667, -0.947, -0.06], ["O", 0.6667, 0.3333, 0.947, -0.06], ["O", 0.1706, 0.3413, 0.953, -0.02], ["O", 0.1706, 0.8294, 0.953, -0.02], ["O", 0.6587, 0.8294, 0.953, -0.02]], "relaxed_in": "r²SCAN+U+rVV10 (U = 1.7 eV on Mn and 1.4 eV on Ti)"}, "bulk_crystal": {"cell": {"a": 5.793, "c": 13.223}, "sites": [["Mn", "9d", 0.5, 0, 0.5], ["Ti", "3b", 0, 0, 0.5], ["O", "6c", 0, 0, 0.2382], ["O", "18h", 0.1626, 0.8374, 0.0952]], "relaxed_in": "r²SCAN+U+rVV10 (U = 1.7 eV on Mn and 1.4 eV on Ti)", "starting_structure": "a calculated one from the Alexandria database"}}, "values": {"exfoliation_energy_meV_per_Å2": 21.4, "exfoliation_energy_meV_per_atom": 52, "exfoliation_energy_from_a_better_stacking_meV_per_Å2": 21.7, "layer_band_gap_eV": 2.44, "layer_gap_is_direct": null, "layer_least_direct_gap_within_one_spin_eV": 2.48, "layer_least_direct_gap_at": "M", "layer_band_gap_hse06_eV": 3.58, "layer_ionisation_energy_eV": 8.79, "layer_electron_affinity_eV": 6.35, "layer_magnetic_order": "ferromagnetic", "layer_net_moment_μB_per_formula_unit": 9.0, "layer_thickness_between_outermost_nuclei_Å": 1.91, "layer_strain_when_freed_percent": -0.2, "layer_spacing_in_the_crystal_Å": 4.41, "shortest_contact_between_layers_Å": 3.0}, "ground_state": {"method": "r²SCAN+U+rVV10", "program": "dft", "energy_above_hull_meV_per_atom": 122, "magnetic_order": "antiferromagnetic"}, "notes_on_the_results": {"notes": ["By an estimate from runs of rigid layers, the crystal would gain 0.3 meV/Å² by sliding its layers to another stacking.", "The layer's gap comes out indirect, with its valence top at K and its conduction bottom at M, but by under 0.1 eV, too little for the method to settle.", "In HSE06, by the DFT code, at the same positions and without spin–orbit coupling, the layer's gap is 3.58 eV. The crystal's gap in HSE06 is 3.23 eV.", "The remaining notes are on the crystal's structure and ground state.", "Another structure of this formula, one from the Materials Project in space group P6_3mc, lies 62 meV per atom below the crystal."]}, "run_times": {"this_property": ["r²SCAN+U+rVV10 single point, 6 runs (spin-polarised): from 18 s (12 atoms, 16 k-points, cell with vacuum) to 50 s (24 atoms, 48 k-points) on 4 vCPUs (Intel Xeon), summing to 3.8 min.", "r²SCAN+U+rVV10 single point, 4 runs (24 atoms, 48 k-points, spin-polarised): 12 to 19 s each on 16 vCPUs, summing to 59 s.", "r²SCAN+U+rVV10 relaxation in a fixed cell, 3 runs (12 atoms, 16 k-points, spin-polarised, cell with vacuum, 4 steps): 6 to 9 s each on 16 vCPUs (AMD EPYC), summing to 22 s.", "r²SCAN+U+rVV10 single point with band energies, 2 runs (12 atoms, 16 k-points, spin-polarised, cell with vacuum): 6 s (bands at 22 k-points) and 9 s (bands at 33 k-points) on 16 vCPUs (AMD EPYC).", "HSE06 single point with band energies, 2 runs (36 k-points, spin-polarised): 21 s (12 atoms, bands at 1 k-point, cell with vacuum) and 60 s (24 atoms, bands at 4 k-points) on 16 vCPUs (AMD EPYC).", "Together these used 62 vCPU-minutes."]}}